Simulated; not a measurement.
{"material": "amorphous Ge₂₉Si₂₁Te₂₇Se₂₃", "family": "selector and phase-change alloys", "design": {"base": "Ge", "second": "Si", "second_percent": 21, "third": "Se", "third_percent": 23, "fourth": "Te", "fourth_percent": 27}, "nominal_atomic_percent": {"Ge": 29.0, "Se": 23.0, "Si": 21.0, "Te": 27.0}, "method": "One cell of this glass, which learned potentials quenched from the melt and DFT then relaxed. One cell's values scatter about the glass's. The melts were cooled under a load, which was chosen to bring six trial glasses near their measured densities. So fast a quench leaves more disorder than a real glass has, and the composition may really crystallise or unmix. VASP then calculated the cells in r²SCAN+rVV10 at one k-point, without spin. A cell counts as relaxed if no force is over 0.15 eV/Å. A learned potential proposes how the ions follow a strain or a field, and directions in which it slides are pinned. That can leave one cell's modulus a fifth too high. The moduli are Voigt's averages, an upper bound. Neighbours are counted within 0.4 Å of the sum of their covalent radii but not across four-membered rings, and their means are over the atoms. The mean bond length averages each kind of bond's median. The formation energy is from the elements' crystals and molecules, whose runs had their own cutoff and k-meshes, with no correction. The electrons' responses are plain r²SCAN's. The spectrum is of independent electrons on a finer mesh, with the empty bands raised by HSE06's shift. Tauc's line is fitted where α is 100,000 to 400,000 per cm. The index is at 1550 nm, from that spectrum alone. The index leaves out the defects' absorption, below the Tauc gap or under 0.25 eV in r²SCAN. A nearly gapless cell's index can be a fifth from the others'.", "check_against_measurements": {"summary": "Against measurements on chalcogenide films and glasses, this method's mean error, and its root-mean-square error in a change, were: density 3% low and 4% (32 cases, and 1 with no value); Young's modulus 14% low and 20% (32 cases); index 7% high and 11% (18 cases); dielectric constant κ 4% high and 24% (8 cases, and 2 with no value); Tauc gap 22% low and 29% (27 cases). Over amorphous materials of all sorts, they were 1% high and 2% for 50 bond lengths, and 1% high and 13% for 53 coordination numbers. Between like materials the Tauc gap did no better than predicting no change. There were too few cases to judge dielectric constant κ. No formation energy or thermal conductivity was compared.", "properties": {"density": {"bar": "met", "least_change_taken_as_resolved": "10%"}, "Young's modulus": {"bar": "missed, with an error in a change of 20%, against a bar of 13% and 44% for predicting no change", "least_change_taken_as_resolved": "22%"}, "refractive index": {"bar": "missed, with an error in a change of 11%, against a bar of 3.5% and 22% for predicting no change", "least_change_taken_as_resolved": "13%"}, "mean bond length": {"bar": "missed, with an error in a change of 2.7% among films, against a bar of 2% and 22% for predicting no change", "least_change_taken_as_resolved": "4%"}, "mean coordination number": {"bar": "missed, with an error in a change of 13% (15% among films), against a bar of 10% and 69% for predicting no change", "least_change_taken_as_resolved": "17%"}}, "failed": {"Tauc gap, between like materials": "an error in a change of 29%, against a bar of 9% and 24% for predicting no change"}}, "atoms_in_the_cell": {"Ge": 29, "Se": 23, "Si": 21, "Te": 27}, "density_g_per_cm3": 4.514, "youngs_modulus_gpa": 25.535, "mean_coordination": 3.02, "mean_bond_length_angstrom": 2.508, "formation_energy_ev_per_atom": -0.054, "bulk_modulus_gpa": 20.576, "shear_modulus_gpa": 9.873, "failures": [], "structure_from_the_learned_potential": {"cubic_cell_side_angstrom": 14.278, "positions_angstrom": {"Ge": [[6.276, 5.609, 0.423], [7.4, 0.319, 6.261], [2.53, 8.267, 13.145], [8.53, 12.533, 3.672], [7.057, 10.92, 4.83], [13.266, 4.695, 9.055], [8.555, 11.829, 1.189], [4.823, 5.238, 6.969], [12.373, 2.483, 1.004], [1.509, 3.624, 9.548], [8.69, 8.954, 4.832], [13.542, 5.965, 6.977], [12.406, 10.735, 5.228], [13.011, 3.757, 3.08], [0.567, 14.189, 3.077], [0.616, 8.007, 7.516], [2.539, 0.095, 11.194], [10.521, 11.725, 9.28], [12.136, 10.664, 11.02], [7.277, 4.764, 12.385], [13.524, 9.705, 8.949], [5.088, 3.513, 12.093], [10.817, 8.958, 6.027], [10.923, 3.19, 11.843], [3.981, 13.088, 4.564], [13.224, 12.05, 3.034], [11.041, 3.651, 9.403], [1.13, 10.872, 10.097], [2.799, 9.19, 10.853]], "Se": [[7.463, 0.047, 10.473], [8.176, 6.194, 10.609], [0.045, 9.224, 5.06], [7.314, 3.289, 8.552], [4.913, 9.445, 9.726], [12.439, 6.629, 10.367], [5.417, 4.237, 4.736], [1.409, 1.021, 13.808], [5.266, 0.235, 7.392], [0.143, 8.038, 13.105], [7.809, 13.775, 14.179], [10.347, 13.524, 4.934], [8.355, 11.066, 11.549], [9.526, 3.495, 5.542], [14.12, 10.562, 1.352], [5.489, 7.513, 3.037], [8.022, 5.035, 2.034], [6.347, 10.888, 2.193], [8.074, 12.468, 7.308], [2.987, 12.916, 2.12], [6.232, 7.291, 7.132], [9.244, 8.603, 2.486], [0.447, 1.421, 10.138]], "Si": [[14.233, 2.071, 12.294], [0.986, 4.341, 3.561], [1.133, 5.008, 5.803], [11.498, 6.598, 5.939], [1.798, 4.755, 0.062], [0.112, 6.422, 11.468], [9.492, 5.543, 6.677], [7.132, 12.875, 12.212], [0.023, 4.439, 12.806], [4.793, 11.714, 9.898], [2.652, 2.652, 0.647], [6.411, 13.11, 8.819], [8.964, 4.848, 8.915], [1.877, 10.905, 2.258], [6.809, 5.761, 3.824], [11.117, 0.496, 3.181], [7.843, 6.843, 5.623], [8.911, 10.126, 13.579], [7.053, 8.728, 1.921], [1.699, 10.778, 4.611], [8.758, 2.125, 7.196]], "Te": [[8.582, 2.566, 12.655], [12.83, 11.951, 7.624], [12.921, 1.582, 4.627], [3.51, 5.701, 12.739], [14.189, 12.036, 12.056], [2.502, 2.306, 3.156], [1.334, 13.193, 5.473], [3.996, 10.474, 5.476], [11.945, 4.776, 13.796], [9.887, 9.185, 8.463], [11.589, 5.936, 3.506], [11.573, 13.098, 1.341], [4.675, 12.318, 12.362], [3.507, 9.577, 0.857], [1.988, 6.918, 9.727], [11.247, 9.31, 13.189], [4.182, 2.038, 10.181], [1.688, 6.243, 2.081], [2.67, 12.654, 8.854], [6.947, 0.383, 3.695], [6.995, 8.323, 13.719], [11.999, 0.911, 12.454], [2.776, 6.93, 5.893], [1.801, 2.878, 6.953], [10.685, 1.207, 8.548], [5.139, 2.405, 0.24], [9.859, 2.222, 1.96]]}}, "structure_relaxed_by_dft": {"cubic_cell_side_angstrom": 14.305, "positions_angstrom": {"Ge": [[6.205, 5.894, 0.189], [7.455, 0.279, 6.234], [2.7, 8.119, 13.368], [8.653, 12.52, 3.676], [7.101, 10.913, 4.772], [13.297, 4.583, 9.132], [8.706, 11.88, 1.162], [4.793, 5.415, 7.124], [12.434, 2.497, 0.961], [1.623, 3.578, 9.627], [8.695, 8.91, 4.779], [13.493, 5.883, 7.031], [12.391, 10.731, 5.202], [13.061, 3.811, 3.044], [0.666, 14.282, 3.127], [0.498, 7.917, 7.661], [2.519, 0.045, 11.2], [10.5, 11.709, 9.234], [12.172, 10.711, 11.024], [7.151, 4.658, 12.346], [13.574, 9.764, 9.003], [5.03, 3.235, 12.173], [10.826, 8.925, 6.014], [10.908, 3.29, 11.871], [4.018, 13.224, 4.641], [13.319, 12.125, 3.102], [10.982, 3.706, 9.412], [1.215, 10.86, 10.147], [2.906, 9.254, 11.068]], "Se": [[7.455, 0.135, 10.524], [8.028, 6.137, 10.579], [0.086, 9.285, 5.202], [7.272, 3.26, 8.476], [4.886, 9.512, 9.641], [12.545, 6.641, 10.361], [5.106, 4.438, 4.845], [1.174, 0.908, 13.895], [5.311, 0.294, 7.38], [0.242, 8.111, 13.143], [7.973, 13.815, 14.16], [10.415, 13.623, 4.971], [8.497, 11.163, 11.517], [9.525, 3.478, 5.501], [14.172, 10.555, 1.469], [5.416, 7.633, 2.975], [7.509, 4.769, 1.957], [6.43, 10.982, 2.223], [8.079, 12.487, 7.374], [2.938, 13.057, 2.167], [6.298, 7.408, 7.099], [9.236, 8.509, 2.427], [0.453, 1.376, 10.156]], "Si": [[14.207, 2.053, 12.294], [1.023, 4.342, 3.56], [1.118, 5.023, 5.825], [11.478, 6.57, 5.934], [1.829, 4.58, 0.019], [0.151, 6.482, 11.544], [9.446, 5.53, 6.616], [7.217, 12.925, 12.221], [0.052, 4.427, 12.776], [4.84, 11.76, 9.915], [2.583, 2.443, 0.619], [6.436, 13.212, 8.852], [8.886, 4.853, 8.857], [1.897, 10.995, 2.34], [6.593, 5.8, 3.784], [11.178, 0.567, 3.212], [7.806, 6.805, 5.522], [9.033, 10.202, 13.548], [7.055, 8.805, 1.902], [1.734, 10.868, 4.713], [8.773, 2.109, 7.17]], "Te": [[8.635, 2.621, 12.792], [12.821, 11.931, 7.603], [12.983, 1.702, 4.638], [3.583, 5.397, 12.694], [14.232, 12.027, 12.086], [2.529, 2.27, 3.186], [1.375, 13.304, 5.56], [4.055, 10.617, 5.591], [12.024, 4.833, 13.799], [10.026, 9.141, 8.51], [11.621, 5.997, 3.485], [11.694, 13.205, 1.365], [4.762, 12.29, 12.394], [3.519, 9.829, 0.854], [2.026, 6.967, 9.813], [11.336, 9.279, 13.16], [4.15, 1.938, 10.115], [1.834, 6.148, 1.995], [2.685, 12.706, 8.906], [7.047, 0.333, 3.652], [7.041, 8.497, 13.692], [11.927, 0.968, 12.446], [2.666, 7.046, 6.026], [1.898, 2.934, 6.993], [10.678, 1.247, 8.591], [4.987, 1.917, 0.155], [9.902, 2.268, 1.933]]}}, "run_times": ["melt and quench on a learned NEP in LAMMPS, and an anneal on PET-MAD-S 1.6, 6 runs (100 atoms): 1,231 to 1,301 s each on 4 vCPUs (AMD EPYC).", "r²SCAN+rVV10 relaxation in VASP, 6 runs (100 atoms): 384 to 1,378 s each on 16 vCPUs (AMD EPYC).", "r²SCAN response to a field in VASP, 4 runs (100 atoms): 1,040 to 3,970 s each on 16 vCPUs (AMD EPYC, Intel Xeon).", "r²SCAN+rVV10 force constants in VASP, 4 runs (100 atoms): 590 to 805 s each on 16 vCPUs (AMD EPYC).", "r²SCAN+rVV10 elastic constants in VASP, 6 runs (100 atoms): 520 to 1,258 s each on 16 vCPUs (AMD EPYC, Intel Xeon).", "HSE06 levels in VASP, 4 runs (100 atoms): 132 to 255 s each on 16 vCPUs (AMD EPYC, Intel Xeon).", "r²SCAN optical spectrum in VASP, 4 runs (100 atoms): 382 to 1,170 s each on 16 vCPUs (AMD EPYC, Intel Xeon)."]}